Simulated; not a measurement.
{"formula": "BaSn", "space_group": "Cmcm", "property": "phonon spectrum", "method": {"name": "harmonic phonons by finite displacements in r²SCAN", "program": "The DFT code for the forces and phonopy 4.13 for the interpolation, with our own scripts for the force constants and sums", "known_error": "In our tests on crystals that r²SCAN makes metals without moments, the entropy at 298 K was typically 2% from the measured one and at worst 13% too low (13 crystals), the highest optical frequency at Γ, without any longitudinal shift, typically 4% and at worst 14% (14), and the zone's boundary wasn't tested."}, "notes": ["The force constants are from frozen waves at 8 distinct wavevectors, on a superlattice that is at least 10 Å across.", "The electrons are smeared by 0.15 eV, which weakens any anomaly that comes from the Fermi surface.", "The sums over the modes are given whether or not the crystal survives to each temperature, and leave out anharmonicity, thermal expansion and the electrons' part.", "The k-points can move a metal's low modes far: in our tests a denser mesh raised one by half in one metal, and made a large imaginary one real in another.", "An instability that the Fermi surface causes between the calculated wavevectors could be missed, as could a weak one to a uniform strain.", "The Debye temperature is that of a Debye spectrum with the same mean frequency, and can lie far from the usual one, which rests on the sound waves.", "The dispersion's lines are in the reciprocal axes of the conventional cell, and run from Γ up to the wave that doubles the primitive cell. A point with * is interpolated, which is least sure for the lowest branches, and can make a real mode imaginary.", "Wavevectors q are in the reciprocal axes of the conventional cell. After ≡ comes the shortest equivalent one.", "The values leave out spin–orbit coupling."], "caution": "Some of these results are doubtful; see the notes after them.", "values": {"has_imaginary_modes": false, "highest_frequency_cm-1": 139, "optical_frequencies_at_gamma_cm-1": [58, 69, 82, 85, 86, 95, 99, 139, 139], "frequencies_at_zone_boundary_cm-1": {"q = (1, 0, 0) ≡ (0, 1, 0)": [27, 29, 58, 62, 64, 79, 79, 83, 90, 105, 135, 139], "q = (1/2, 1/2, 0)": [46, 63, 66, 66, 67, 70, 80, 90, 91, 100, 137, 138], "q = (1/2, 1/2, 1/2)": [58, 58, 64, 64, 74, 74, 81, 81, 97, 97, 132, 132], "q = (0, 0, 1/2)": [62, 62, 68, 68, 75, 75, 83, 83, 88, 88, 132, 132], "q = (1, 0, 1/2) ≡ (0, 1, 1/2)": [63, 63, 64, 64, 67, 67, 85, 85, 100, 100, 131, 131]}, "dispersion_cm-1": {"(ζ, 0, 0)": {"ζ = 0": [0, 0, 0, 58, 69, 82, 85, 86, 95, 99, 139, 139], "ζ = 1/4*": [28, 37, 50, 63, 70, 76, 79, 82, 97, 103, 138, 139], "ζ = 1/2*": [48, 62, 65, 66, 67, 70, 80, 87, 94, 99, 137, 138], "ζ = 3/4*": [44, 50, 53, 66, 72, 73, 84, 84, 88, 102, 136, 138], "ζ = 1": [27, 29, 58, 62, 64, 79, 79, 83, 90, 105, 135, 139]}, "(0, ζ, 0)": {"ζ = 0": [0, 0, 0, 58, 69, 82, 85, 86, 95, 99, 139, 139], "ζ = 1/4*": [10, 10, 20, 58, 68, 80, 87, 87, 92, 101, 138, 139], "ζ = 1/2*": [18, 20, 40, 58, 66, 77, 88, 88, 89, 103, 137, 139], "ζ = 3/4*": [25, 26, 56, 58, 63, 77, 85, 85, 90, 105, 136, 139], "ζ = 1": [27, 29, 58, 62, 64, 79, 79, 83, 90, 105, 135, 139]}, "(0, 0, ζ)": {"ζ = 0": [0, 0, 0, 58, 69, 82, 85, 86, 95, 99, 139, 139], "ζ = 1/8*": [13, 21, 29, 61, 71, 79, 87, 87, 93, 98, 137, 138], "ζ = 1/4*": [30, 39, 55, 67, 73, 75, 86, 87, 91, 94, 133, 135], "ζ = 3/8*": [48, 55, 69, 74, 75, 77, 79, 81, 89, 92, 131, 134], "ζ = 1/2": [62, 62, 68, 68, 75, 75, 83, 83, 88, 88, 132, 132]}}, "density_of_states": {"bin_width_cm-1": 10, "percent_of_modes": [0, 0, 1, 2, 5, 8, 20, 15, 15, 13, 3, 0, 0, 16]}, "mean_frequency_cm-1": 83, "mean_frequency_by_element_cm-1": {"Ba": 74, "Sn": 92}, "debye_temperature_of_the_mean_frequency_K": 159, "widest_gap_cm-1": 24, "branch_groups": [{"branches": 10, "range_cm-1": [0, 105], "kinetic_energy_percent": {"Ba": 59, "Sn": 41}}, {"branches": 2, "range_cm-1": [129, 139], "kinetic_energy_percent": {"Sn": 95}}], "zero_point_energy_meV_per_atom": 15.4, "vibrational_free_energy_meV_per_atom": {"50 K": 14, "100 K": 5, "200 K": -29, "298 K": -75, "600 K": -260, "1000 K": -565}, "vibrational_entropy_J_per_K_mol_atoms": {"50 K": 10.2, "100 K": 23.6, "200 K": 39.8, "298 K": 49.5, "600 K": 66.8, "1000 K": 79.5}, "isochoric_heat_capacity_J_per_K_mol_atoms": {"50 K": 15.9, "100 K": 22.0, "200 K": 24.1, "298 K": 24.6, "600 K": 24.9, "1000 K": 24.9}, "isochoric_specific_heat_at_298_K_J_per_g_K": 0.192, "mean_on_site_force_constant_N_per_m": {"Ba": 47, "Sn": 66}, "rms_displacement_along_one_axis_at_298_K_Å": {"Ba": 0.115, "Sn": 0.113}, "rms_displacement_along_one_axis_at_0_K_Å": {"Ba": 0.043, "Sn": 0.043}, "rms_displacement_by_axis_at_298_K_Å": {"Ba": {"a": 0.111, "b": 0.119, "c": 0.115}, "Sn": {"a": 0.119, "b": 0.115, "c": 0.106}}}, "structure": {"cell": {"a": 5.374, "b": 12.63, "c": 4.708}, "sites": [["Ba", "4c", 0, 0.1344, 0.25], ["Sn", "4c", 0, 0.4274, 0.25]], "relaxed_in": "r²SCAN", "starting_structure": "a measured one from the Crystallography Open Database"}, "ground_state": {"method": "r²SCAN", "program": "dft", "energy_above_hull_meV_per_atom": 0, "magnetic_order": "none"}, "notes_on_the_results": {"notes": ["The zone's boundary is listed only where a wave doubles the cell. The softest mode there has 53% of its kinetic energy on Sn and 47% on Ba, and moves the atoms mostly along c. Sn moves furthest.", "It's calculated as a metal, without LO–TO splitting, so if the real crystal has a gap, the top of each band of modes may be too low."]}, "run_times": {"this_property": ["r²SCAN single point, 28 runs: from 14 s (4 atoms, 1,008 k-points) to 90 s (16 atoms, 252 k-points) on 16 vCPUs (AMD EPYC), summing to 21 min.", "phonopy, phonon spectrum and thermal properties from given force constants (4 atoms): 2 s on 4 vCPUs (AMD EPYC).", "phonopy, phonon density of states from given force constants (4 atoms): 2 s on 4 vCPUs (AMD EPYC).", "phonopy, phonon dispersion from given force constants (4 atoms): 1 s on 4 vCPUs (AMD EPYC).", "Together these used 5.6 vCPU-hours."]}}